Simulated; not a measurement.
{"formula": "K2MoAs2O9", "space_group": "P2_1/c", "property": "Bader charges", "method": {"name": "r²SCAN, with Bader's analysis of the density", "program": "our DFT code", "known_error": "In our tests on over 100 crystals, our DFT code's and VASP's mean charges of an element differed by 0.01 e in the median, and by about 0.3 e at most, in perchlorates, where our DFT code's match a calculation with all the electrons."}, "notes": ["Sites are numbered by element in the order of the structure's list, and are given only where an element's atoms differ by 0.05 e or more.", "A Bader charge is not an oxidation state: in a salt it's usually smaller, and in an alloy it also counts how the atoms share the space.", "Our own script averages the atoms' charges, and gives any maximum of the density on a bond between two like atoms of a non-metal or metalloid to those atoms.", "The remaining notes are on the crystal's structure and ground state.", "In a wide-gap oxide of Ti, V, Nb, Ta, Mo or W, the gap in r²SCAN is typically 0 to 15% below the measured edge of absorption, by our tests."], "structure": {"cell": {"a": 7.458, "b": 13.931, "c": 9.537, "beta": 115.95}, "sites": [["K", "4e", 0.0356, 0.0902, 0.355], ["K", "4e", 0.3367, 0.5468, 0.6262], ["Mo", "4e", 0.4287, 0.216, 0.1724], ["As", "4e", 0.1342, 0.1594, 0.8087], ["As", "4e", 0.2809, 0.6659, 0.9649], ["O", "4e", 0.0692, 0.0557, 0.8542], ["O", "4e", 0.0718, 0.727, 0.8228], ["O", "4e", 0.2075, 0.2378, 0.9627], ["O", "4e", 0.2131, 0.5635, 0.0096], ["O", "4e", 0.295, 0.1569, 0.7295], ["O", "4e", 0.3053, 0.1404, 0.2422], ["O", "4e", 0.3504, 0.7457, 0.1165], ["O", "4e", 0.4476, 0.636, 0.3908], ["O", "4e", 0.4424, 0.6614, 0.8863]], "relaxed_in": "r²SCAN", "starting_structure": "a measured one from the Crystallography Open Database"}, "values": {"mean_charges_e": {"K": 0.9, "Mo": 2.83, "As": 2.8, "O": -1.14}, "charges_of_unlike_sites_e": {"O1": -1.21, "O2": -1.22, "O3": -1.19, "O4": -1.2, "O5": -1.21, "O6": -0.89, "O7": -1.19, "O8": -0.9, "O9": -1.21}, "mean_basin_volumes_Å3": {"K": 20.7, "Mo": 8.9, "As": 7.8, "O": 17.0}}, "ground_state": {"method": "r²SCAN", "program": "our DFT code", "energy_above_hull_meV_per_atom": 0, "magnetic_order": "none"}, "run_times": {"this_property": ["Our DFT code, r²SCAN single point with Bader charges (56 atoms, 48 k-points): 47 s on 16 vCPUs (AMD EPYC)."]}}